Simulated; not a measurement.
{"reaction": "TaCl2(OH)3 → TaCl(OH)3 + Cl", "what": "Loss of Cl from dichlorotrihydroxotantalum as a radical, in the gas", "ligands": {"OH": "hydroxo"}, "about": "Each species is calculated as one uncharged molecule in vacuum, in its lowest form found, whatever its form in a real solid, liquid or vapour. Molecules are chosen to fill series, and some have never been made.", "series": ["Loss of Cl from TaCl2Z3 as a radical, in the gas", "Loss of Cl from TaClₙ(OH)₅₋ₙ as a radical, in the gas"], "method": {"program": "The DFT code, in Gaussian basis sets, with all electrons and scalar relativity (X2C).", "structures": "Shapes, conformers and spins were searched with the learned potential OrbMol-v2. The lowest few of each spin were then relaxed in PBE0-D3(BJ), which also gave the harmonic vibrations. That used x2c-TZVPPall on C and H, and the energies' basis on other atoms.", "energies": "Single points on those structures, each with a search for lower electronic states, in x2c-TZVPPall (quadruple zeta from K on) with added diffuse functions, and with no counterpoise correction. Open shells are unrestricted, and so is a singlet where that lowers it. Each species has the spin that is lowest in ωB97M-V, which is the main method. ωB97M(2) is a double hybrid. Its second-order term can fail badly for a partly filled d shell, above all in the first row.", "CCSD(T)": "On restricted Hartree–Fock orbitals, in x2c-TZVPPall, plus MP2's change on going to x2c-QZVPPall with added diffuse functions. Hf to Hg instead have cc-pwCVTZ-PP and cc-pwCVQZ-PP, with core potentials. The valence is correlated, with any shells just under it, and the rest is frozen. It isn't extrapolated to a complete basis.", "thermal_terms": "An ideal gas at 1 bar, of rigid rotors with PBE0-D3(BJ)'s unscaled harmonic vibrations. The entropy of modes under about 100 cm⁻¹ is damped by Grimme's formula. Only one conformer counts, so entropies and free energies of floppy molecules are rough. All the methods share these terms, and the spin–orbit shift.", "charges_and_bond_orders": "Intrinsic charges and spin populations come from the DFT code's own form of intrinsic atomic orbitals, and bond orders are Wiberg–Mayer indices in similar orbitals.", "spin_orbit_coupling": "Its shift is that of self-consistent two-component PBE0, in a triple-zeta basis with spin–orbit core potentials on heavy atoms. A light degenerate radical has its first-order lowering instead, and a free F, Cl or Br atom has its hydride's shift plus that lowering (an atom's from the DFT code's built-in PBE atom)."}, "check_against_measurements": "On 30 measured transition metals' bond enthalpies (nearly all to F, Cl or methyl, and none of them to Zr or Hf), ωB97M-V is off by a mean of 18 kJ/mol (4.8%), and passes the marks that were set beforehand. Its changes between like molecules are 23% off, and 47 of the 49 clear ones have the right sign. The other methods' mean errors are PBE0-D3(BJ) 3.7%, r²SCAN-D4 6.2%, ωB97M(2) 5.3%, CCSD(T) 3.8% on 25. CCSD(T)'s leaves out 1 case with a free Cu atom or opposed spins, withheld by a rule made after this check showed that such values can be far off.", "check_of_the_search": "Of 139 random reactions that were searched again, with 2.5 times the effort and other random starts, 0 of 263 species and 2 of 32 saddles came out over 4 kJ/mol lower. The largest fall in a barrier was 41 kJ/mol (13%). The reaction enthalpies moved by a mean of 0.1 kJ/mol (0.04%). That leaves out 1 whose repeat hadn't ended.", "products_less_reactants": {"enthalpy_at_298_K_kJ_per_mol": {"ωB97M-V": 412.8, "PBE0-D3(BJ)": 414.4, "r²SCAN-D4": 425.1, "ωB97M(2)": 419.9, "CCSD(T)": 416.1}, "agreement": "The 5 values agree on its sign. They span 12 kJ/mol, or 3% of ωB97M-V's.", "its_parts_kJ_per_mol": {"ωB97M-V electronic energy": 420.9, "spin–orbit shift": -4.6, "PBE0-D3(BJ) zero-point energy": -7.1, "heating to 298 K": 3.5}, "PBE0-D3(BJ)_entropy_at_298_K_J_per_mol_K": 149, "ωB97M-V_Gibbs_energy_at_1_bar_kJ_per_mol": {"298 K": 369, "500 K": 337, "700 K": 306}, "D3(BJ)_dispersion's_part_of_PBE0's_value_kJ_per_mol": 8.2}, "the_broken_bond_in_PBE0-D3(BJ)": {"ligand": "Cl", "distances_Å": {"Ta–Cl": 2.398}, "bond_order": 0.74, "relaxed_force_constant_N_per_m": 162, "ligand's_intrinsic_charge_e": -0.47, "ligand's_Bader_charge_e": -0.67, "electronic_energy_to_part_the_unrelaxed_fragments_kJ_per_mol": 517, "their_relaxation_afterwards_kJ_per_mol": {"the rest": -95, "the ligand": 0}}, "ceilings_on_the_rate": {"method": "A rough ceiling, as no path was searched: the equilibrium constant, times the rate at which the two products would rejoin if every collision of hard spheres 5 Å across did so, and at most kT/h. A barrier to rejoining, a change of spin or the need to line up makes the real rate lower, perhaps by powers of ten. It's the forward rate alone, in the high-pressure limit, so a small molecule at a reactor's pressure can be far slower, and a surface far faster. The rates aren't checked against measurements, and an error of 10 kJ/mol changes one 8-fold at 300 °C. The methods share their entropies, whose error can be tenfold too, and isn't in the spread.", "200 °C": {"log10_of_the_rate_per_s": {"ωB97M-V": -27.9, "PBE0-D3(BJ)": -28.1, "r²SCAN-D4": -29.2, "ωB97M(2)": -28.7, "CCSD(T)": -28.2}, "spread_across_methods_in_powers_of_ten": 1.4, "in_ωB97M-V": {"set_by": "the products' parting", "ΔH_kJ_per_mol": 413, "log10_of_the_prefactor_of_exp(−ΔH/RT)_per_s": 17.7}}, "300 °C": {"log10_of_the_rate_per_s": {"ωB97M-V": -19.9, "PBE0-D3(BJ)": -20.1, "r²SCAN-D4": -21.0, "ωB97M(2)": -20.6, "CCSD(T)": -20.2}, "spread_across_methods_in_powers_of_ten": 1.1, "in_ωB97M-V": {"set_by": "the products' parting", "ΔH_kJ_per_mol": 413, "log10_of_the_prefactor_of_exp(−ΔH/RT)_per_s": 17.8}}, "400 °C": {"log10_of_the_rate_per_s": {"ωB97M-V": -14.3, "PBE0-D3(BJ)": -14.5, "r²SCAN-D4": -15.3, "ωB97M(2)": -14.9, "CCSD(T)": -14.6}, "spread_across_methods_in_powers_of_ten": 1.0, "in_ωB97M-V": {"set_by": "the products' parting", "ΔH_kJ_per_mol": 413, "log10_of_the_prefactor_of_exp(−ΔH/RT)_per_s": 17.7}}}, "species": [{"species": "TaCl2(OH)3", "name": "dichlorotrihydroxotantalum", "formula": "H3Cl2O3Ta", "spin": "singlet", "starts_relaxed": {"by the learned potential": 32, "by DFT, until clearly higher": 3}, "in_PBE0-D3(BJ)": {"bonds_to_the_centre": [{"ligand": "Cl", "count": 1, "distances_Å": {"Ta–Cl": 2.398}, "bond_order": 0.74, "relaxed_force_constant_N_per_m": 162, "ligand's_intrinsic_charge_e": -0.47}, {"ligand": "Cl", "count": 1, "distances_Å": {"Ta–Cl": 2.295}, "bond_order": 0.96, "relaxed_force_constant_N_per_m": 219, "ligand's_intrinsic_charge_e": -0.34}, {"ligand": "OH", "count": 1, "distances_Å": {"Ta–O": 1.897}, "bond_order": 1.0, "relaxed_force_constant_N_per_m": 334, "ligand's_intrinsic_charge_e": -0.34}, {"ligand": "OH", "count": 1, "distances_Å": {"Ta–O": 1.882}, "bond_order": 1.03, "relaxed_force_constant_N_per_m": 363, "ligand's_intrinsic_charge_e": -0.32}, {"ligand": "OH", "count": 1, "distances_Å": {"Ta–O": 1.858}, "bond_order": 1.08, "relaxed_force_constant_N_per_m": 265, "ligand's_intrinsic_charge_e": -0.26}], "angles_degrees": {"Cl–Ta–Cl": [91], "Cl–Ta–O": [85, 87, 96, 117, 120, 172], "O–Ta–O": [89, 93, 123]}, "centre's_charge_e": {"intrinsic": 1.73, "Bader": 2.92}, "dipole_moment_D": 2.41, "highest_filled_level_eV": -8.65, "orbital_gap_eV": 6.45, "zero_point_energy_kJ_per_mol": 111.2, "entropy_at_298_K_J_per_mol_K": 418, "strongest_harmonic_infrared_bands_[cm⁻¹,km/mol]": [[399, 204], [615, 280], [666, 229], [765, 240], [3976, 322]], "atoms_Å": "Ta 0.000 0.000 0.000; Cl 0.603 2.121 0.943; Cl 2.191 -0.681 -0.002; O -0.669 1.032 -1.444; H -0.623 1.988 -1.385; O -0.988 -0.313 1.571; H -1.050 0.343 2.268; O -0.665 -1.520 -0.835; H -1.096 -1.958 -1.565"}}, {"species": "TaCl(OH)3", "name": "chlorotrihydroxotantalum", "formula": "H3ClO3Ta", "spin": "doublet", "⟨S²⟩_in_ωB97M-V": 0.752, "starts_relaxed": {"by the learned potential": 36, "by DFT, until clearly higher": 6}, "in_PBE0-D3(BJ)": {"bonds_to_the_centre": [{"ligand": "Cl", "count": 1, "distances_Å": {"Ta–Cl": 2.32}, "bond_order": 0.91, "relaxed_force_constant_N_per_m": 224, "ligand's_intrinsic_charge_e": -0.41}, {"ligand": "OH", "count": 3, "distances_Å": {"Ta–O": 1.889}, "bond_order": 1.02, "relaxed_force_constant_N_per_m": 385, "ligand's_intrinsic_charge_e": -0.35}], "angles_degrees": {"Cl–Ta–O": [96, 98, 135], "O–Ta–O": [97, 100, 140]}, "centre's_charge_e": {"intrinsic": 1.45, "Bader": 2.46}, "centre's_intrinsic_spin_population": 0.96, "dipole_moment_D": 2.81, "highest_filled_level_eV": -5.13, "orbital_gap_eV": 3.61, "zero_point_energy_kJ_per_mol": 104.2, "entropy_at_298_K_J_per_mol_K": 402, "strongest_harmonic_infrared_bands_[cm⁻¹,km/mol]": [[236, 146], [497, 281], [513, 221], [3957, 260], [3972, 389]], "atoms_Å": "Ta 0.000 0.000 0.000; Cl -1.550 -0.732 -1.563; O -1.147 1.239 0.846; H -1.157 2.184 0.977; O 0.820 -0.764 1.519; H 0.539 -1.406 2.167; O 1.515 -0.019 -1.125; H 1.985 0.640 -1.630"}}, {"species": "Cl", "name": "chlorine atom", "formula": "Cl", "smiles": "[Cl]", "spin": "doublet", "⟨S²⟩_in_ωB97M-V": 0.752}], "run_times": ["search over shapes, conformers and spins, with the learned potential OrbMol-v2, 2 runs (8 to 9 atoms): 31 to 54 s each on 4 vCPUs (AMD EPYC, Intel Xeon).", "PBE0-D3(BJ) relaxations and vibrations, in the DFT code (9 atoms): 373 s on 8 vCPUs (AMD EPYC).", "single points in four functionals, with PBE0's charges and bond orders, in the DFT code (9 atoms): 80 s on 8 vCPUs (AMD EPYC).", "PBE0-D3(BJ) relaxations and vibrations, in the DFT code, 2 runs (1 to 8 atoms): 5 to 2,209 s each on 4 vCPUs (AMD EPYC, Intel Xeon).", "single points in four functionals, with PBE0's charges and bond orders, in the DFT code, 2 runs (1 to 8 atoms): 7 to 188 s each on 4 vCPUs (AMD EPYC, Intel Xeon).", "PBE0 single points without and with spin–orbit coupling, in the DFT code, 3 runs (2 to 9 atoms): 3 to 58 s each on 4 vCPUs (AMD EPYC).", "CCSD(T) in a triple-zeta basis, and MP2 in a quadruple-zeta one, in the DFT code, 2 runs (8 to 9 atoms): 88 to 299 s each on 16 vCPUs (AMD EPYC).", "CCSD(T) in a triple-zeta basis, and MP2 in a quadruple-zeta one, in the DFT code (1 atoms): 4 s on 4 vCPUs (AMD EPYC).", "PBE0-D3(BJ) single points of the two unrelaxed fragments, in the DFT code (8 atoms): 22 s on 4 vCPUs (AMD EPYC)."]}